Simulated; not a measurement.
{"formula": "Bi2Cu2HfO4S2", "space_group": "I4/mmm", "property": "band gap", "method": {"name": "HSE06, without phonons or spin–orbit coupling, but for the values that name the coupling", "program": "dft", "known_error": "In our tests on 56 compounds of Tl, Pb or Bi, HSE06 without spin–orbit coupling missed the measured gap by 0.5 eV on average, and was usually too wide."}, "notes": ["HSE06's band edges were sought on its k-mesh, at points where the ground state's bands lie at or near their edges, and where its own levels pointed to a narrower gap. So a place that symmetry doesn't fix is usually taken from those bands, and is only rough.", "The change that spin–orbit coupling makes to the gap is from HSE06 made self-consistent with it.", "In our tests on 16 gaps under 4 eV, HSE06 with the coupling was 0.2 eV narrower than measured on average, and it can be 1 eV narrower in an ionic crystal.", "Coordinates of k are in the reciprocal axes of the conventional cell.", "The remaining notes are on the crystal's structure and ground state.", "r²SCAN binds monovalent Cu in oxides too weakly against divalent Cu and the metal, by about 0.1 eV for each Cu atom in our test against measurement. So it makes Cu₂O unstable against CuO and Cu, though the real one is stable.", "The ground state's two gaps alone don't show whether spin–orbit coupling has inverted the bands."], "structure": {"cell": {"a": 3.727, "c": 22.893}, "sites": [["Bi", "4e", 0, 0, 0.3881], ["Cu", "4d", 0, 0.5, 0.25], ["Hf", "2a", 0, 0, 0], ["O", "8g", 0, 0.5, 0.054], ["S", "4e", 0, 0, 0.1849]], "relaxed_in": "r²SCAN", "starting_structure": "a calculated one from the Alexandria database"}, "values": {"band_gap_eV": 1.39, "gap_type": "indirect", "valence_top_at": "near k = (0.17, 0.15, 1)", "conduction_bottom_at": "Γ", "least_direct_gap_eV": 1.76, "least_direct_gap_at": "Γ", "band_gap_with_spin_orbit_eV": 1.03, "least_direct_gap_with_spin_orbit_eV": 1.35}, "ground_state": {"method": "r²SCAN", "program": "dft", "energy_above_hull_meV_per_atom": 50, "band_gap_eV": 0.76, "band_gap_with_spin_orbit_eV": 0.45, "magnetic_order": "none"}, "run_times": {"this_property": ["HSE06 single point with band energies (11 atoms, 147 k-points, bands at 3 k-points): 35 s on 16 vCPUs (AMD EPYC).", "HSE06+SOC single point with band energies (11 atoms, 147 k-points, bands at 2 k-points): 2.8 min on 32 vCPUs (AMD EPYC).", "Together these used 98 vCPU-minutes."]}}